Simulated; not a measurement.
{"formula": "Ti2RhAu", "space_group": "P4/mmm", "property": "magnetic moments under pressure", "method": {"name": "r²SCAN, from cells of slightly less and more volume with the shape and atoms relaxed, at 0 K", "program": "dft", "known_error": "In our tests of r²SCAN on three strongly magnetic metals, the net moment's fall with pressure was within 12% of the measured one in two of them, but three times too small in YFe₂, and in 29 crystals whose d ln m/d ln V was 1 or more, another meta-GGA found no magnetic order in half, and typically differed by a factor of two in the rest."}, "notes": ["The values leave out spin–orbit coupling.", "The remaining notes are on the crystal's structure and ground state.", "r²SCAN can give a metal moments that are too large, or that the real one lacks, and can choose the wrong order."], "values": {"log_moment_slope_with_log_volume": 1.51, "hydrostatic_bulk_modulus_GPa": 171}, "structure": {"cell": {"a": 2.934, "c": 7.358}, "sites": [["Ti", "2g", 0, 0, 0.2313], ["Rh", "1c", 0.5, 0.5, 0], ["Au", "1d", 0.5, 0.5, 0.5]], "relaxed_in": "r²SCAN", "starting_structure": "a calculated one from the Alexandria database"}, "ground_state": {"method": "r²SCAN", "program": "dft", "energy_above_hull_meV_per_atom": 48, "magnetic_order": "antiferromagnetic"}, "notes_on_the_results": {"notes": ["With 2% less and more volume (steps of 0.02 in ln V), and the shape and atoms relaxed, in the same magnetic order, the pressure changes by +3.58 and −3.25 GPa, which is a bulk modulus of 171 GPa. Each 1% of volume changes a by 0.36% and c by 0.28%.", "The integral of the spin density's size, which is 0.41 μB per atom, changes by −2.95% when squeezed and by +3.08% when stretched, so d ln m/d ln V is 1.51."]}, "run_times": {"this_property": ["r²SCAN relaxation in a fixed cell, 5 runs (8 atoms, 676 k-points, spin-polarised): from 12 s (1 step) to 21 s (3 steps) on 16 vCPUs (AMD EPYC), summing to 92 s."]}}